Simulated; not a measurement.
{"material": "amorphous SiO₂/largely crystalline HfO₂ with an oxide layer of 75% Ge and 25% Mg", "family": "dipole layers between amorphous silica and largely crystalline hafnia", "design": {"dopant": "Mg", "codopant": "Ge", "share": 75}, "added_cations_1e14_per_cm2": {"Ge": 5.44, "Mg": 1.81}, "method": "Learned potentials made this structure. NEP89 quenched the two films, and PET-MAD relaxed them, and then, with every mass set to 25 u, melted the middle of the stack at 5000 K, held it at 3200 K for 4.5 ps, cooled it to 1400 K in 9 ps and then to 100 K, and relaxed it. r²SCAN at 500 eV (PAW, Γ point, dipole correction) then relaxed it for up to 12 steps, towards 0.12 eV/Å. Atoms tagged 0 stayed where the potentials put them, and those tagged 2 moved as one body. The undoped stacks' and crystalline oxides' values were calculated beforehand in the DFT code, with the same PAW files. A threshold shift is the vacuum step of a blank, which is the same stack with a layer of HfO₂, less this stack's.", "check_against_measurements": "This method missed its check: for six elements, differences between mean shifts were 0.32 V off, where 0.25 was allowed and predicting no change gives 0.44. That supports a large change's direction, and not its size. The other quantities are unchecked. No measured shift was compared for Ge.", "limits": "There is no silicon channel, gate metal or fixed charge, and the layer was put at the interface by hand. The potentials have no explicit long-range electrostatics. PET-MAD's energies favour large dipoles more than r²SCAN's do, so it probably exaggerates differences between layers. The slab's free faces can set its gap. The melt's height is fixed by an assumed volume for each oxide, which the added thickness mostly repeats.", "note": "This is one small glass. Its step scatters from glass to glass by 0.6 to 1.2 V, depending on the layer, so only the mean of many is a prediction. A state's shares are as the DFT code divides it among the atoms, and another division would give other shares.", "zero_of_the_shifts": "The blank only adds HfO₂ to HfO₂, which should shift nothing, yet its vacuum step lies 0.26 ± 0.05 V from that of the stack with no layer, for an unknown cause. So the zero of these shifts is unsure by about that much, and those from the blank were mostly more negative than the measured ones. This layer's mean shift is negative from the blank and positive from the stack with no layer, so the calculation doesn't show which way it moves a threshold.", "threshold_shift_of_all_cells_V": {"mean": -0.193, "standard_error": 0.07, "cells": 127, "mean_from_the_stack_with_no_layer": 0.063}, "r2SCAN": {"vacuum_step_hafnia_less_silica_eV": -1.059, "slab_gap_eV": 3.73, "highest_filled_state_shares": {"O": 0.94, "Si": 0.04, "Hf": 0.0, "Ge": 0.0, "Mg": 0.02}, "lowest_empty_state_shares": {"O": 0.58, "Si": 0.05, "Hf": 0.06, "Ge": 0.25, "Mg": 0.06}, "threshold_shift_V": -0.359, "largest_force_left_eV_per_angstrom": 0.059, "dopants": {"Ge": {"effective_coordination_number": 4.22, "oxygen_bond_angstrom": 1.77, "share_of_its_oxygens_on_Si": 0.57, "share_of_its_oxygens_on_Hf": 0.29}, "Mg": {"effective_coordination_number": 3.5, "oxygen_bond_angstrom": 1.949, "share_of_its_oxygens_on_Si": 0.29, "share_of_its_oxygens_on_Hf": 0.43}}, "Si_O_Si_bridges": 39, "oxygens_on_one_Si": 18, "O_O_bonds": 0}, "structure_from_the_learned_potentials": {"cell_angstrom": [10.5, 10.5, 29.0], "elements": "O O O O O O Si O O O O O Si Si O O Si O O Si O O Si Si O O O Si O Si Si O O O O O Si O O O Si O O Si Si Si O Si Si Si Si Si O O Si Si O O O O O Si O O Si O O O O O O O Hf O Hf Hf O Hf Hf Hf O Hf O O O O O O O Hf Hf O Hf Hf O O O O Hf O O O Hf O O O O Hf O O O O O Hf O O O Hf Hf Hf O Hf O O O Hf Hf O O O O O O O O O O Hf Hf O O O Hf O Ge O O O O O Ge Ge Mg O Mg Ge O O Ge O O O O O O Ge", "tags": "1101110100001111010000111111010101100110101000101111100111111001100000012111212122221221212121112122112121121112211121111222212211221222212111221111111111111111111111", "positions_angstrom": [[7.297, 2.07, 13.64], [1.008, 9.193, 11.888], [5.738, 10.232, 6.402], [2.781, 7.333, 11.596], [3.483, 3.513, 11.38], [4.902, 1.203, 10.381], [6.43, 6.566, 7.63], [0.475, 4.276, 12.355], [1.25, 0.537, 7.515], [0.655, 1.933, 5.395], [3.642, 8.702, 6.84], [6.142, 5.999, 9.152], [5.867, 2.522, 14.119], [5.137, 6.786, 10.201], [10.031, 1.42, 9.223], [5.985, 9.419, 13.499], [0.728, 7.141, 8.031], [2.23, 1.746, 9.614], [9.621, 7.134, 5.485], [8.644, 1.46, 8.37], [10.139, 5.967, 7.789], [3.02, 0.403, 5.722], [4.856, 4.085, 11.734], [8.21, 1.232, 12.598], [4.707, 7.229, 13.604], [6.162, 3.253, 11.259], [8.437, 4.515, 13.372], [2.591, 2.959, 16.741], [0.461, 9.756, 5.29], [5.951, 7.926, 12.823], [0.999, 1.764, 8.552], [4.933, 5.632, 11.323], [2.16, 6.698, 7.379], [1.114, 7.679, 9.566], [9.34, 2.295, 12.194], [4.944, 6.432, 6.916], [1.363, 0.512, 5.899], [7.428, 2.253, 9.21], [9.801, 6.481, 14.156], [7.773, 0.113, 8.143], [3.504, 0.639, 9.751], [8.379, 9.39, 5.973], [6.155, 3.016, 15.638], [7.14, 9.61, 7.03], [4.124, 10.233, 6.78], [3.674, 7.267, 7.551], [4.84, 1.344, 13.844], [10.28, 2.947, 6.38], [8.279, 6.007, 13.973], [4.075, 4.674, 14.842], [1.927, 8.472, 10.754], [6.415, 1.854, 10.444], [3.417, 3.284, 15.379], [0.056, 8.493, 7.436], [9.87, 8.713, 5.983], [4.77, 10.257, 14.253], [7.287, 0.809, 11.348], [8.787, 10.44, 13.385], [5.141, 3.977, 13.534], [1.69, 7.841, 14.17], [1.987, 1.29, 12.396], [9.252, 5.818, 6.432], [8.962, 2.128, 6.918], [5.744, 7.964, 11.184], [9.817, 3.568, 13.142], [9.746, 4.379, 5.789], [3.961, 7.389, 9.146], [6.796, 8.162, 7.694], [7.65, 5.815, 6.838], [4.055, 0.388, 8.273], [0.745, 3.134, 7.695], [2.918, 9.716, 10.276], [5.032, 6.655, 22.18], [8.383, 4.155, 19.882], [5.132, 0.233, 17.805], [8.428, 5.712, 18.546], [5.032, 2.771, 23.654], [6.776, 8.341, 19.573], [3.282, 4.067, 23.284], [1.572, 0.456, 18.347], [1.532, 2.772, 23.656], [6.784, 9.318, 23.281], [10.282, 0.289, 21.895], [6.782, 2.818, 21.699], [8.479, 1.649, 20.043], [5.035, 8.024, 23.651], [5.032, 10.464, 23.706], [0.871, 10.316, 14.587], [3.28, 2.817, 21.699], [1.65, 5.639, 18.128], [3.282, 9.318, 23.281], [9.185, 0.984, 16.136], [6.78, 4.068, 23.284], [10.327, 3.333, 19.704], [6.738, 1.608, 18.056], [1.429, 6.955, 19.824], [3.282, 0.29, 21.892], [9.324, 7.44, 17.911], [8.53, 6.654, 22.182], [10.286, 8.068, 21.695], [3.207, 9.835, 18.0], [5.008, 1.707, 20.049], [10.283, 9.315, 23.282], [1.627, 1.674, 19.965], [3.284, 5.54, 21.894], [8.502, 9.498, 19.812], [3.473, 1.92, 17.834], [1.532, 6.654, 22.179], [1.707, 4.194, 19.786], [1.188, 3.911, 16.798], [6.778, 4.463, 17.833], [8.533, 8.023, 23.652], [8.532, 10.464, 23.71], [6.718, 2.942, 19.592], [1.014, 6.75, 16.586], [2.944, 5.396, 13.947], [10.283, 2.815, 21.702], [8.564, 0.505, 18.343], [10.239, 8.382, 19.516], [3.41, 3.065, 19.626], [10.339, 9.939, 18.076], [5.034, 1.404, 22.181], [3.284, 8.067, 21.697], [1.532, 5.213, 23.707], [5.032, 5.214, 23.708], [4.983, 5.723, 18.136], [1.532, 1.404, 22.183], [8.534, 2.773, 23.656], [7.589, 5.833, 15.489], [10.157, 2.072, 18.141], [8.529, 5.214, 23.71], [6.781, 5.54, 21.894], [1.529, 9.443, 19.824], [6.786, 8.068, 21.696], [1.532, 8.022, 23.65], [6.785, 0.292, 21.893], [1.533, 10.463, 23.709], [3.263, 8.357, 19.527], [10.281, 4.068, 23.285], [6.692, 6.994, 17.977], [5.068, 6.96, 20.004], [8.426, 6.904, 20.138], [8.534, 1.405, 22.184], [10.28, 5.54, 21.896], [10.348, 2.62, 16.304], [9.472, 8.678, 15.484], [4.988, 10.262, 15.867], [10.271, 5.07, 18.618], [5.127, 9.478, 19.459], [7.068, 9.608, 17.693], [1.78, 10.292, 13.081], [0.328, 7.431, 15.185], [1.767, 3.018, 11.788], [8.938, 3.79, 16.641], [7.913, 8.084, 16.689], [7.328, 4.176, 16.163], [7.312, 7.067, 13.196], [4.866, 5.458, 15.988], [2.983, 7.04, 13.312], [3.385, 9.682, 13.631], [3.36, 6.934, 18.081], [10.292, 2.866, 14.546], [1.51, 1.626, 16.479], [5.077, 4.276, 19.641], [3.3, 4.316, 17.806], [9.681, 10.358, 14.877]]}, "structure_after_r2SCAN": {"cell_angstrom": [10.5, 10.5, 29.0], "elements": "O O O O O O Si O O O O O Si Si O O Si O O Si O O Si Si O O O Si O Si Si O O O O O Si O O O Si O O Si Si Si O Si Si Si Si Si O O Si Si O O O O O Si O O Si O O O O O O O Hf O Hf Hf O Hf Hf Hf O Hf O O O O O O O Hf Hf O Hf Hf O O O O Hf O O O Hf O O O O Hf O O O O O Hf O O O Hf Hf Hf O Hf O O O Hf Hf O O O O O O O O O O Hf Hf O O O Hf O Ge O O O O O Ge Ge Mg O Mg Ge O O Ge O O O O O O Ge", "tags": "1101110100001111010000111111010101100110101000101111100111111001100000012111212122221221212121112122112121121112211121111222212211221222212111221111111111111111111111", "positions_angstrom": [[7.165, 2.058, 13.492], [0.892, 9.232, 11.797], [5.738, 10.232, 6.402], [2.7, 7.359, 11.552], [3.376, 3.608, 11.182], [4.834, 1.229, 10.363], [6.43, 6.566, 7.63], [0.343, 4.279, 12.195], [1.25, 0.537, 7.515], [0.655, 1.933, 5.395], [3.642, 8.702, 6.84], [6.142, 5.999, 9.152], [5.712, 2.465, 13.942], [5.128, 6.8, 10.178], [10.028, 1.417, 9.217], [5.862, 9.424, 13.474], [0.728, 7.141, 8.031], [2.211, 1.744, 9.611], [9.621, 7.134, 5.485], [8.644, 1.46, 8.37], [10.139, 5.967, 7.789], [3.02, 0.403, 5.722], [4.762, 4.101, 11.609], [8.097, 1.236, 12.447], [4.594, 7.244, 13.567], [6.076, 3.277, 11.143], [8.269, 4.533, 13.118], [2.299, 2.945, 16.532], [0.461, 9.756, 5.29], [5.835, 7.944, 12.776], [0.999, 1.764, 8.552], [4.911, 5.665, 11.31], [2.16, 6.698, 7.379], [1.074, 7.666, 9.554], [9.18, 2.316, 11.984], [4.944, 6.432, 6.916], [1.363, 0.512, 5.899], [7.395, 2.276, 9.144], [9.644, 6.394, 14.07], [7.773, 0.113, 8.143], [3.465, 0.634, 9.734], [8.379, 9.39, 5.973], [5.923, 2.923, 15.476], [7.14, 9.61, 7.03], [4.124, 10.233, 6.78], [3.674, 7.267, 7.551], [4.685, 1.306, 13.63], [10.28, 2.947, 6.38], [8.118, 5.971, 13.82], [3.872, 4.596, 14.666], [1.859, 8.494, 10.722], [6.346, 1.873, 10.348], [3.154, 3.232, 15.176], [0.056, 8.493, 7.436], [9.87, 8.713, 5.983], [4.594, 10.255, 14.136], [7.179, 0.776, 11.216], [8.692, 10.44, 13.193], [4.974, 3.924, 13.388], [1.533, 7.808, 14.089], [1.868, 1.347, 12.379], [9.252, 5.818, 6.432], [8.962, 2.128, 6.918], [5.666, 8.011, 11.142], [9.65, 3.584, 12.934], [9.746, 4.379, 5.789], [3.961, 7.389, 9.146], [6.796, 8.162, 7.694], [7.65, 5.815, 6.838], [4.055, 0.388, 8.273], [0.745, 3.134, 7.695], [2.867, 9.72, 10.247], [4.705, 6.632, 21.964], [8.071, 4.153, 19.683], [4.834, 0.248, 17.692], [8.134, 5.692, 18.322], [4.704, 2.748, 23.438], [6.484, 8.309, 19.36], [2.955, 4.044, 23.068], [1.265, 0.433, 18.144], [1.205, 2.749, 23.44], [6.456, 9.295, 23.065], [9.955, 0.265, 21.679], [6.455, 2.794, 21.483], [8.178, 1.644, 19.832], [4.707, 8.0, 23.435], [4.705, 10.441, 23.49], [0.705, 10.261, 14.492], [2.953, 2.794, 21.483], [1.356, 5.614, 17.947], [2.955, 9.295, 23.065], [8.918, 0.967, 15.934], [6.453, 4.044, 23.067], [10.005, 3.32, 19.501], [6.452, 1.603, 17.866], [1.117, 6.934, 19.632], [2.955, 0.266, 21.676], [8.997, 7.434, 17.701], [8.203, 6.631, 21.965], [9.958, 8.045, 21.479], [2.91, 9.823, 17.822], [4.689, 1.662, 19.811], [9.955, 9.292, 23.066], [1.31, 1.648, 19.759], [2.956, 5.517, 21.678], [8.201, 9.487, 19.614], [3.152, 1.907, 17.64], [1.204, 6.63, 21.963], [1.401, 4.17, 19.588], [0.902, 3.91, 16.587], [6.476, 4.428, 17.652], [8.205, 8.0, 23.436], [8.204, 10.441, 23.494], [6.42, 2.934, 19.39], [0.741, 6.814, 16.488], [2.798, 5.38, 13.766], [9.956, 2.792, 21.485], [8.264, 0.485, 18.142], [9.93, 8.363, 19.302], [3.097, 3.049, 19.422], [10.033, 9.917, 17.869], [4.706, 1.381, 21.965], [2.956, 8.044, 21.481], [1.205, 5.19, 23.49], [4.704, 5.19, 23.492], [4.686, 5.698, 17.954], [1.205, 1.381, 21.967], [8.206, 2.75, 23.44], [7.348, 5.768, 15.291], [9.859, 2.06, 17.941], [8.201, 5.19, 23.494], [6.454, 5.517, 21.678], [1.216, 9.424, 19.613], [6.458, 8.045, 21.48], [1.204, 7.999, 23.434], [6.457, 0.269, 21.677], [1.206, 10.44, 23.493], [2.956, 8.339, 19.32], [9.954, 4.044, 23.069], [6.381, 6.97, 17.75], [4.77, 6.932, 19.795], [8.107, 6.883, 19.92], [8.207, 1.382, 21.968], [9.953, 5.517, 21.68], [10.06, 2.622, 16.109], [9.235, 8.663, 15.288], [4.717, 10.316, 15.743], [9.972, 5.055, 18.42], [4.827, 9.446, 19.288], [6.768, 9.592, 17.508], [1.638, 10.323, 12.999], [0.117, 7.444, 15.041], [1.695, 3.059, 11.701], [8.642, 3.755, 16.459], [7.61, 8.084, 16.469], [7.031, 4.145, 15.991], [7.206, 7.11, 13.104], [4.67, 5.361, 15.816], [2.871, 7.064, 13.258], [3.23, 9.649, 13.503], [3.068, 6.905, 17.894], [10.039, 2.857, 14.351], [1.207, 1.624, 16.284], [4.767, 4.247, 19.453], [3.009, 4.295, 17.597], [9.504, 10.342, 14.724]]}, "run_times": ["melt and quench of 2 cells with the learned potential PET-MAD, 64 runs (166 atoms): 1,960 to 6,501 s each on 4 vCPUs (AMD EPYC, Intel Xeon).", "r²SCAN relaxation, 128 runs (166 atoms): 92 to 930 s each on 16 vCPUs (AMD EPYC, Intel Xeon).", "HSE06 single point, 4 runs (166 atoms): 463 to 975 s each on 16 vCPUs (AMD EPYC, Intel Xeon)."]}